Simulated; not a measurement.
{"formula": "YMoGe", "space_group": "Pnma", "property": "plasma frequency and Fermi velocity", "method": {"name": "r²SCAN", "program": "The DFT code and BoltzTraP2 26.3.1", "known_error": "In our tests on 28 metals, its plasma frequencies missed the measured ones by 13% in the median and were mostly too high, most of all in the magnets Fe and FeSn, at 1.7 and 2.6 times the measured."}, "notes": ["BoltzTraP2 interpolated the bands from 168 irreducible k-points. The sums over the Fermi surface are at 300 K, without spin–orbit coupling. The plasma frequency is Drude's, unscreened. All electrons are taken to have one mean free path λ, which isn't calculated. Correlations that make electrons heavier are left out."], "values": {"plasma_frequency_eV": 2.93, "rms_fermi_velocity_1e5_m_per_s": 3.89, "resistivity_times_mean_free_path_1e-16_ohm_m2": 22.9, "lowest_plasma_frequency_eV": 2.34, "highest_plasma_frequency_eV": 3.65, "resistivity_times_mean_free_path_along_best_axis_1e-16_ohm_m2": 14.6, "resistivity_times_mean_free_path_along_worst_axis_1e-16_ohm_m2": 36.6}, "structure": {"cell": {"a": 7.255, "b": 3.827, "c": 8.56}, "sites": [["Y", "4c", 0.0501, 0.25, 0.1646], ["Mo", "4c", 0.1108, 0.25, 0.5455], ["Ge", "4c", 0.2541, 0.25, 0.8584]], "relaxed_in": "r²SCAN", "starting_structure": "a calculated one from the Alexandria database"}, "ground_state": {"method": "r²SCAN", "program": "dft", "energy_above_hull_meV_per_atom": 96, "magnetic_order": "none"}, "notes_on_the_results": {"notes": ["The plasma frequency is 3.65 eV along b, 2.62 along c and 2.34 along a, with a root mean square of 2.93. On their own k-mesh, these sums have 0.43 states per eV and atom at the Fermi level.", "The resistivity times λ is 14.6 × 10⁻¹⁶ Ω m² along b, 28.2 along c and 36.6 along a, with a harmonic mean of 22.9."]}, "run_times": {"this_property": ["r²SCAN single point with band energies, 3 runs (12 atoms, 200 k-points): from 7 s (bands at 69 k-points) to 24 s (bands at 320 k-points) on 16 vCPUs, summing to 51 s.", "BoltzTraP2, band interpolation and Boltzmann transport, 2 runs (12 atoms, 6 bands): 3 s (69 irreducible k-points) and 4 s (168 irreducible k-points) on 4 vCPUs (AMD EPYC).", "Together these used 14 vCPU-minutes."]}}